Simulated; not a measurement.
{"formula": "Y2MnHfO6", "space_group": "P2_1/c", "property": "band gap and magnetic moments under pressure", "method": {"name": "r²SCAN+U (U = 1.7 eV on Mn), from cells of slightly less and more volume with the shape and atoms relaxed, at 0 K", "program": "dft", "known_error": "In our tests of r²SCAN on nine mostly stiff crystals without moments, the gap's dE/d ln V was on average 1.0 eV from the measured one and its dE/dP 7 meV per GPa, though a soft crystal's error per GPa can be many times that, and those tests say nothing of a magnet's slopes."}, "notes": ["The slopes leave out spin–orbit coupling, which can change them.", "The remaining notes are on the crystal's structure and ground state.", "In our tests on oxides of divalent Mn or Ni, the gap in r²SCAN with a U was mostly too narrow, by up to 1.8 eV.", "r²SCAN+U can choose the wrong magnetic order, or give one to a crystal that really has none."], "caution": "Some of these results are doubtful; see the notes after them.", "structure": {"cell": {"a": 5.441, "b": 5.735, "c": 9.631, "beta": 122.97}, "sites": [["Y", "4e", 0.2187, 0.0626, 0.7432], ["Mn", "2a", 0, 0, 0], ["Hf", "2d", 0.5, 0, 0.5], ["O", "4e", 0.1319, 0.1892, 0.437], ["O", "4e", 0.2322, 0.7045, 0.4182], ["O", "4e", 0.4014, 0.0675, 0.2616]], "relaxed_in": "r²SCAN+U (U = 1.7 eV on Mn)", "starting_structure": "a calculated one from the Open Quantum Materials Database"}, "values": {"gap_slope_with_pressure_meV_per_GPa": -40.9, "gap_slope_with_log_volume_eV": 5.77, "least_direct_gap_slope_with_log_volume_eV": null, "log_moment_slope_with_log_volume": 0.04, "hydrostatic_bulk_modulus_GPa": 141}, "ground_state": {"method": "r²SCAN+U", "program": "dft", "energy_above_hull_meV_per_atom": 42, "band_gap_eV": 3.62, "band_gap_with_spin_orbit_eV": 3.61, "magnetic_order": "antiferromagnetic"}, "notes_on_the_results": {"notes": ["With 2% less and more volume (steps of 0.02 in ln V), and the shape and atoms relaxed, in the same magnetic order, the pressure changes by +3.04 and −2.61 GPa, which is a bulk modulus of 141 GPa. Each 1% of volume changes a by 0.22%, b by 0.06% and c by 0.54%, and the angles too.", "The r²SCAN+U gap changes by −128 meV when squeezed and by +103 meV when stretched, so dE/d ln V is 5.77 eV and dE/dP is −40.9 meV per GPa.", "The least direct gap changes by −126 meV when squeezed and by +92 meV when stretched. Those make no single slope. The squeezed side alone gives a dE/d ln V of 6.32 eV and the stretched side 4.59, and neither counts as a result.", "The integral of the spin density's size, which is 0.50 μB per atom, changes by −0.09% when squeezed and by +0.08% when stretched, so d ln m/d ln V is 0.04."]}, "run_times": {"this_property": ["r²SCAN+U relaxation in a fixed cell, 9 runs (40 atoms, 84 k-points, spin-polarised): from 50 s (3 steps) to 6.1 min (5 steps) on 16 vCPUs, summing to 26 min.", "r²SCAN+U single point with band energies, 3 runs (40 atoms, 84 k-points, bands at 35 k-points, spin-polarised): 43 s to 2.3 min each on 16 vCPUs, summing to 3.8 min.", "Together these used 8.0 vCPU-hours."]}}